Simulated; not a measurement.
{"formula": "C9H10N4O3", "space_group": "P-1", "property": "effective masses", "method": {"name": "r²SCAN+rVV10 without spin–orbit coupling or phonons, as the bare bands' conductivity masses, averaged over each edge's carriers at 300 K", "program": "The DFT code and BoltzTraP2 26.3.1"}, "notes": ["A carrier's mass is the harmonic mean over directions.", "The distance to the next band is the least at one k-point, among the states within 0.1 eV of the edge.", "Values are capped at 50 mₑ. A heavier mass is only rough, and the interpolation's noise can make it far too light.", "Coordinates of k are in the reciprocal axes of the conventional cell.", "The remaining notes are on the crystal's structure and ground state.", "In a crystal of molecules, the gap in r²SCAN+rVV10 was typically 35 to 45% narrower than by G₀W₀ in our tests."], "values": {"electron_mass_mₑ": 5.8, "electron_masses_by_direction_mₑ": {"at 15° from a": 2.6, "at 2° from [111]": 7.8, "at 3° from [01−1]": "over 50"}, "electron_density_of_states_mass_mₑ": 5.5, "effective_density_of_conduction_states_at_300_K_per_cm3": 3.3e+20, "conduction_bottom_at": "zone-boundary point k = (0.5, 0, −0.5)", "distance_to_the_next_conduction_band_eV": 0.07, "hole_mass_mₑ": 7.6, "hole_masses_by_direction_mₑ": {"along a": 2.6, "at 15° from [011]": "over 50", "at 11° from [01−1]": "over 50"}, "hole_density_of_states_mass_mₑ": 7.5, "effective_density_of_valence_states_at_300_K_per_cm3": 5.2e+20, "valence_top_at": "zone-boundary point k = (0.5, 0, 0)", "distance_to_the_next_valence_band_eV": 0.08}, "structure": {"cell": {"a": 4.146, "b": 11.325, "c": 11.778, "alpha": 116.55, "beta": 91.97, "gamma": 95.44}, "sites": [["C", "2i", 0.0038, 0.1602, 0.0636], ["C", "2i", 0.1027, 0.3183, 0.9772], ["C", "2i", 0.1953, 0.1928, 0.9788], ["C", "2i", 0.1957, 0.8005, 0.3951], ["C", "2i", 0.2497, 0.4655, 0.3563], ["C", "2i", 0.2796, 0.6721, 0.3499], ["C", "2i", 0.3154, 0.8706, 0.3313], ["C", "2i", 0.401, 0.0697, 0.3115], ["C", "2i", 0.4423, 0.3037, 0.8007], ["H", "2i", 0.0481, 0.8439, 0.4739], ["H", "2i", 0.1303, 0.4096, 0.2604], ["H", "2i", 0.1731, 0.1089, 0.8837], ["H", "2i", 0.1515, 0.4266, 0.419], ["H", "2i", 0.1886, 0.4544, 0.9129], ["H", "2i", 0.3215, 0.0255, 0.2106], ["H", "2i", 0.3266, 0.1686, 0.3604], ["H", "2i", 0.3359, 0.9256, 0.6772], ["H", "2i", 0.453, 0.2102, 1.0124], ["H", "2i", 0.5114, 0.4621, 0.3539], ["O", "2i", 0.0926, 0.6179, 0.9503], ["O", "2i", 0.1773, 0.601, 0.4095], ["O", "2i", 0.2467, -0.0049, 0.371], ["N", "2i", 0.1526, 0.866, 0.8698], ["N", "2i", 0.2446, 0.3623, 0.899], ["N", "2i", 0.4588, 0.6181, 0.2516], ["N", "2i", 0.4947, 0.8197, 0.2323]], "relaxed_in": "r²SCAN+rVV10", "starting_structure": "a measured one from the Crystallography Open Database"}, "ground_state": {"method": "r²SCAN+rVV10", "program": "dft", "energy_above_hull_meV_per_atom": 249, "magnetic_order": "none"}, "notes_on_the_results": {"notes": ["Electrons, whose edge lies at the zone-boundary point k = (0.5, 0, −0.5): 2.56 mₑ at 15° from a, 7.84 at 2° from [111] and 490 at 3° from [01−1], with a harmonic mean of 5.76. Their density-of-states mass, with all bands and valleys, is 5.54 mₑ. At the edge's own wavevector, the next band lies 0.17 eV higher. Among the states within 0.1 eV of the edge, that vertical distance falls to about 0.07 eV.", "The valence band comes within 0.02 eV of its top at the zone-boundary point k = (0.5, 0, −0.5) too.", "Holes, whose edge lies at the zone-boundary point k = (0.5, 0, 0): 2.64 mₑ along a, 81 at 15° from [011] and 280 at 11° from [01−1], with a harmonic mean of 7.59. Their band comes within 0.02 eV of that edge at the zone-boundary point k = (0.5, 0, −0.5), where the gap counts as direct. Their density-of-states mass, with all bands and valleys, is 7.51 mₑ. At the edge's own wavevector, the next band lies 0.12 eV lower. Among the states within 0.1 eV of the edge, that vertical distance falls to about 0.08 eV."], "on_the_method": {"known_error": "We have no test on crystals of molecules or on bands as narrow as its electrons' and holes', whose masses depend strongly on the functional, and whose real carriers often hop as small polarons."}}, "run_times": {"this_property": ["r²SCAN+rVV10 single point with band energies, 4 runs (52 atoms, 20 k-points): from 13 s (bands at 171 k-points) to 37 s (bands at 320 k-points) on 16 vCPUs, summing to 1.8 min.", "BoltzTraP2, band interpolation and Boltzmann transport (52 atoms, 4 bands, 204 irreducible k-points): 2 s on 4 vCPUs (AMD EPYC).", "Together these used 29 vCPU-minutes."]}}